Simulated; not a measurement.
{"formula": "Ca3MgO4", "space_group": "Cmmm", "property": "effective masses", "method": {"name": "r²SCAN without spin–orbit coupling or phonons, as the bare bands' conductivity masses, averaged over each edge's carriers at 300 K", "program": "The DFT code and BoltzTraP2 26.3.1", "known_error": "In our tests against HSE06 with spin–orbit coupling, r²SCAN's mean masses were 8% off for the electrons of 12 semiconductors and 13% off for the holes of nine, which were mostly too light."}, "notes": ["A carrier's mass is the harmonic mean over directions.", "The distance to the next band is the least at one k-point, among the states within 0.1 eV of the edge.", "Coordinates of k are in the reciprocal axes of the conventional cell.", "The remaining notes are on the crystal's structure and ground state.", "The gap in r²SCAN is typically 20 to 30% too narrow, by our tests."], "values": {"electron_mass_mₑ": 0.67, "electron_masses_by_direction_mₑ": {"along b": 0.53, "along c": 0.73, "along a": 0.8}, "electron_density_of_states_mass_mₑ": 0.69, "effective_density_of_conduction_states_at_300_K_per_cm3": 1.5e+19, "conduction_bottom_at": "zone-boundary point k = (0, 1, 0.5)", "distance_to_the_next_conduction_band_eV": 0.21, "hole_mass_mₑ": 1.5, "hole_masses_by_direction_mₑ": {"along c": 1.3, "along a": 1.3, "along b": 2.2}, "hole_density_of_states_mass_mₑ": 2.9, "effective_density_of_valence_states_at_300_K_per_cm3": 1.2e+20, "valence_top_at": "Γ", "distance_to_the_next_valence_band_eV": 0.0}, "structure": {"cell": {"a": 6.603, "b": 9.329, "c": 3.302}, "sites": [["Ca", "2a", 0, 0, 0], ["Ca", "4f", 0.25, 0.25, 0.5], ["Mg", "2b", 0.5, 0, 0], ["O", "4h", 0.2641, 0, 0.5], ["O", "4i", 0, 0.2577, 0]], "relaxed_in": "r²SCAN", "starting_structure": "a calculated one from the Alexandria database"}, "ground_state": {"method": "r²SCAN", "program": "dft", "energy_above_hull_meV_per_atom": 85, "magnetic_order": "none"}, "run_times": {"this_property": ["r²SCAN single point with band energies, 3 runs (8 atoms, 96 k-points): from 8 s (bands at 100 k-points) to 13 s (bands at 277 k-points) on 4 vCPUs (AMD EPYC), summing to 32 s.", "r²SCAN single point with band energies, 2 runs (8 atoms, 96 k-points, bands at 320 k-points): 5 to 6 s each on 16 vCPUs (AMD EPYC).", "BoltzTraP2, band interpolation and Boltzmann transport (8 atoms, 5 bands, 598 irreducible k-points): 8 s on 4 vCPUs (AMD EPYC).", "Together these used 5.6 vCPU-minutes."]}}